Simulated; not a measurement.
{"formula": "Ni2Pt2Cu", "space_group": "Immm", "property": "plasma frequency and Fermi velocity", "method": {"name": "r²SCAN", "program": "The DFT code and BoltzTraP2 26.3.1", "known_error": "In our tests on 28 metals, its plasma frequencies missed the measured ones by 13% in the median and were mostly too high, most of all in the magnets Fe and FeSn, at 1.7 and 2.6 times the measured."}, "notes": ["BoltzTraP2 interpolated the bands from 1296 irreducible k-points. The sums over the Fermi surface are at 300 K, without spin–orbit coupling. The plasma frequency is Drude's, unscreened. All electrons are taken to have one mean free path λ, which isn't calculated. Correlations that make electrons heavier are left out.", "These are the figures of the magnetic order that is given, and can change much with that order.", "The remaining notes are on the crystal's structure and ground state.", "r²SCAN can give a metal moments that are too large, or that the real one lacks, and can choose the wrong order."], "values": {"plasma_frequency_eV": 5.47, "rms_fermi_velocity_1e5_m_per_s": 4.43, "resistivity_times_mean_free_path_1e-16_ohm_m2": 8.78, "lowest_plasma_frequency_eV": 4.49, "highest_plasma_frequency_eV": 6.5, "resistivity_times_mean_free_path_along_best_axis_1e-16_ohm_m2": 6.43, "resistivity_times_mean_free_path_along_worst_axis_1e-16_ohm_m2": 12.0, "spin_polarisation_of_current_percent": 30}, "structure": {"cell": {"a": 2.673, "b": 3.691, "c": 13.116}, "sites": [["Ni", "4i", 0, 0, 0.4056], ["Pt", "4i", 0, 0, 0.1911], ["Cu", "2a", 0, 0, 0]], "relaxed_in": "r²SCAN", "starting_structure": "a calculated one from the Alexandria database"}, "ground_state": {"method": "r²SCAN", "program": "dft", "energy_above_hull_meV_per_atom": 94, "magnetic_order": "ferromagnetic"}, "notes_on_the_results": {"notes": ["The plasma frequency is 6.50 eV along a, 5.23 along b and 4.49 along c, with a root mean square of 5.47.", "The resistivity times λ is 6.43 × 10⁻¹⁶ Ω m² along a, 9.71 along b and 12.0 along c, with a harmonic mean of 8.78.", "The mean plasma frequency is 4.41 eV for the majority spin and 3.23 eV for the minority spin, which add in squares. In these sums the two spins have 0.18 and 0.58 states per eV and atom, with root-mean-square velocities of 7.31 and 3.00 × 10⁵ m/s. With one relaxation time, the current's spin polarisation is 30%, in favour of the majority spin."]}, "run_times": {"this_property": ["r²SCAN single point with band energies, 6 runs (5 atoms, 1,620 k-points, spin-polarised): from 21 s (bands at 507 k-points) to 37 s (bands at 648 k-points) on 16 vCPUs (Intel Xeon), summing to 2.8 min.", "BoltzTraP2, band interpolation and Boltzmann transport, 3 runs (5 atoms): from 22 s (16 bands, 197 irreducible k-points) to 31 s (17 bands, 1,296 irreducible k-points) on 4 vCPUs (AMD EPYC), summing to 80 s.", "Together these used 51 vCPU-minutes."]}}